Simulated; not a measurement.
{"material": "amorphous Al₀.₈Nd₀.₂O₁.₅ on GaN", "family": "amorphous insulators on GaN and silicon carbide", "design": {"channel": "GaN", "host": "Al", "guest": "Nd", "share": 0.2, "nitrogen": 0}, "what": "one cell of amorphous Al₀.₈Nd₀.₂O₁.₅", "formula": "Al37Nd9O69", "method": "Quenched from the melt with the learned potential PET-MAD, which also gave the vibrations, and relaxed with its cell in r²SCAN (our DFT code). The gap with vibrations is from one snapshot, so its difference from the gap at rest is noisy. A gap is at Γ. It passes over one filled level for every 20 anions, and up to as many empty ones that are spread over fewer than ten atoms. Our DFT code is version 0.2.0, and VASP is version 6.6.1, in our patched build r10. PET-MAD gives forces in two ways, as the gradient of its energy and by a quicker direct prediction, which needn't agree with it. This cell was quenched with the gradient, and the glasses in the method's own check against measurements with the direct forces. The optical permittivity is from r²SCAN in VASP.", "check_against_measurements": {"summary": "Barriers for holes were compared with 18 photoemission values from three groups, mostly of simple oxides on GaN. A change of insulator within one group's values was 0.63 eV off, against 1.03 eV for predicting no change, but among the metal oxides alone it was hardly better than predicting no change. Barriers for electrons failed the same check (1.6 eV off, no better than no change), and oxynitrides, the interface's own dipole and the other properties are unchecked.", "properties": {"barrier for holes": {"bar": "missed, with an error in a change of 0.63 eV, where 0.5 was allowed and predicting no change gives 1.03", "least_change_taken_as_resolved": "0.65 eV"}}, "failed": {"barrier for electrons": "an error in a change of 1.63 eV, against a bar of 0.50 and 1.60 for predicting no change"}}, "known_limit": "Against 12 measured cases on GaN and SiC, ten of this method's conduction edges were within about 0.8 eV, as often high as low. MgO's was about 3 eV too low, and that of an oxide of Al and Ti 1.5 eV too high. So a change in the barrier for electrons between insulators was no better than predicting none. Where our DFT code holds a lanthanide's 4f shell in the core, it uses pslibrary's PAW files with an added f projector. That projector was set by agreement with VASP, so a repeat in VASP isn't wholly independent.", "caveats": ["The learned potential treated Nd as La. DFT has Nd with its 4f shell in the core, so the edges leave out any 4f levels.", "By our own rule, a cell is partly crystallised if its cations' strongest Bragg peak is over half a perfect crystal's. Glassy ones have 0.15 to 0.4 of it, and some lie between.", "The hybrid's gaps of these glasses can miss those of real films by about 2 eV either way. Silica's is 9.9 eV against a measured 8.9 (Afanas'ev and Stesmans, 2000), and MgO's barriers on GaN are 2.3 eV for holes and 0.1 for electrons, against a measured 1.2 and 2.8 (Supardan and colleagues, 2019)."], "quench_ps": 13.8, "partly_crystallised": false, "density_g_cm3": 3.878, "optical_permittivity_zz": 2.935, "gap_ev": {"r2scan": 4.203, "hse06": 5.263, "dielectric_dependent_pbe0": 6.883, "dielectric_dependent_pbe0_with_vibrations": 6.796}, "cations": {"Al": {"anions_around": 4.378, "median_bond_angstrom": 1.788}, "Nd": {"anions_around": 6.889, "median_bond_angstrom": 2.464}}, "largest_force_left_ev_angstrom": 0.011, "structure_from_learned_potential": {"lattice_angstrom": [[11.392, 0.0, 0.0], [0.0, 11.392, 0.0], [0.0, 0.0, 11.392]], "sites_fractional": [["O", 0.3491, 0.0955, 0.3573], ["O", 0.3173, 0.1376, 0.8041], ["O", 0.1421, 0.7007, 0.5433], ["O", 0.1929, 0.5872, 0.0911], ["Al", 0.6799, 0.1699, 0.5504], ["Al", 0.2784, 0.1939, 0.9474], ["Al", 0.1503, 0.4956, 0.3346], ["Al", 0.5581, 0.5794, 0.1523], ["O", 0.2048, 0.8656, 0.4026], ["Nd", 0.0072, 0.3035, 0.8221], ["O", 0.9588, 0.3555, 0.6283], ["Al", 0.4157, 0.8199, 0.0754], ["Nd", 0.3379, 0.7282, 0.5226], ["O", 0.6559, 0.7791, 0.8266], ["Al", 0.235, 0.97, 0.1265], ["Al", 0.4084, 0.3938, 0.9687], ["Al", 0.2853, 0.4896, 0.739], ["O", 0.1522, 0.6597, 0.8718], ["O", 0.4498, 0.8793, 0.4279], ["Al", 0.8122, 0.8108, 0.5584], ["O", 0.6377, 0.9778, 0.2799], ["Al", 0.6607, 0.8605, 0.1753], ["O", 0.1257, 0.4363, 0.4732], ["Al", 0.4217, 0.4008, 0.3067], ["O", 0.2619, 0.8497, 0.0357], ["O", 0.5531, 0.489, 0.2848], ["Al", 0.7368, 0.1096, 0.2774], ["Nd", 0.0834, 0.8654, 0.6554], ["O", 0.8351, 0.6861, 0.9396], ["O", 0.5569, 0.5231, 0.5967], ["O", 0.1077, 0.0149, 0.1935], ["O", 0.4419, 0.2354, 0.9764], ["O", 0.0375, 0.2144, 0.4065], ["Al", 0.0738, 0.7726, 0.3953], ["O", 0.7274, 0.5187, 0.7799], ["O", 0.9731, 0.2868, 0.0572], ["O", 0.9102, 0.5944, 0.153], ["O", 0.3627, 0.3646, 0.6783], ["O", 0.2857, 0.1038, 0.0751], ["Al", 0.3713, 0.0107, 0.7173], ["Al", 0.326, 0.5743, 0.1589], ["Al", 0.4927, 0.3856, 0.5899], ["O", 0.5539, 0.9041, 0.0704], ["Nd", 0.4744, 0.1355, 0.1648], ["O", 0.3563, 0.289, 0.227], ["O", 0.8866, 0.0462, 0.2927], ["O", 0.1085, 0.9115, 0.8575], ["O", 0.3371, 0.5146, 0.8855], ["Al", 0.7818, 0.6466, 0.0778], ["O", 0.8183, 0.3858, 0.1716], ["Al", 0.6848, 0.4458, 0.9086], ["Al", 0.9638, 0.4416, 0.1167], ["Nd", 0.144, 0.2268, 0.1955], ["O", 0.7015, 0.8788, 0.489], ["O", 0.6925, 0.0087, 0.915], ["O", 0.7841, 0.181, 0.4332], ["O", 0.5678, 0.0916, 0.4771], ["O", 0.8502, 0.8749, 0.7024], ["Al", 0.3286, 0.9433, 0.355], ["Al", 0.8597, 0.0298, 0.6898], ["O", 0.9399, 0.0924, 0.8025], ["Al", 0.7959, 0.0088, 0.0245], ["O", 0.1438, 0.4532, 0.7769], ["Al", 0.9288, 0.1097, 0.4306], ["O", 0.9466, 0.0296, 0.5595], ["O", 0.0139, 0.498, 0.9679], ["O", 0.4998, 0.9905, 0.7972], ["O", 0.5388, 0.4137, 0.8755], ["Al", 0.7077, 0.539, 0.6251], ["O", 0.4324, 0.6889, 0.161], ["O", 0.148, 0.2289, 0.6387], ["O", 0.6026, 0.2835, 0.6211], ["Al", 0.5871, 0.9456, 0.4268], ["Al", 0.82, 0.2698, 0.0694], ["O", 0.7304, 0.1057, 0.6762], ["O", 0.9471, 0.7797, 0.4917], ["Al", 0.0377, 0.0388, 0.9072], ["O", 0.6268, 0.2239, 0.2739], ["O", 0.7564, 0.3098, 0.9332], ["O", 0.761, 0.6841, 0.6325], ["O", 0.9499, 0.0096, 0.0303], ["Al", 0.8002, 0.7338, 0.785], ["Al", 0.4315, 0.1661, 0.4629], ["Nd", 0.985, 0.5576, 0.5951], ["Al", 0.0393, 0.6859, 0.1714], ["Al", 0.5761, 0.8927, 0.8967], ["Al", 0.0679, 0.3023, 0.5312], ["O", 0.8016, 0.8924, 0.1275], ["O", 0.3069, 0.5133, 0.3054], ["O", 0.0345, 0.7538, 0.0307], ["Nd", 0.5965, 0.181, 0.8269], ["Al", 0.2892, 0.2257, 0.68], ["O", 0.2465, 0.3484, 0.9851], ["O", 0.9541, 0.6803, 0.7613], ["Al", 0.989, 0.648, 0.9118], ["O", 0.1009, 0.6393, 0.3132], ["O", 0.4444, 0.3269, 0.4495], ["O", 0.2938, 0.8923, 0.6597], ["O", 0.3783, 0.1268, 0.6013], ["O", 0.0741, 0.418, 0.2261], ["Al", 0.9604, 0.95, 0.1859], ["Nd", 0.7265, 0.3939, 0.3489], ["O", 0.669, 0.7038, 0.1767], ["O", 0.0044, 0.817, 0.2544], ["O", 0.7594, 0.134, 0.1142], ["Al", 0.1568, 0.7933, 0.9439], ["O", 0.3619, 0.9243, 0.2047], ["O", 0.4526, 0.7837, 0.9262], ["Al", 0.1808, 0.5124, 0.9423], ["Nd", 0.5074, 0.6311, 0.8106], ["O", 0.6694, 0.54, 0.0361], ["O", 0.349, 0.6103, 0.6753], ["O", 0.4363, 0.4826, 0.0952], ["O", 0.795, 0.4882, 0.5104], ["O", 0.1263, 0.1601, 0.9233]]}, "structure_after_r2scan": {"lattice_angstrom": [[11.422, -0.012, 0.159], [-0.012, 11.269, -0.036], [0.159, -0.036, 11.314]], "sites_fractional": [["O", 0.3672, 0.0878, 0.3545], ["O", 0.3176, 0.1441, 0.802], ["O", 0.1393, 0.7027, 0.5449], ["O", 0.1906, 0.5885, 0.0948], ["Al", 0.6794, 0.168, 0.5541], ["Al", 0.2829, 0.1919, 0.9483], ["Al", 0.1474, 0.4938, 0.3342], ["Al", 0.5574, 0.5795, 0.1542], ["O", 0.2074, 0.8665, 0.4006], ["Nd", 0.0087, 0.3048, 0.8251], ["O", 0.9577, 0.3671, 0.6392], ["Al", 0.4146, 0.8203, 0.0688], ["Nd", 0.331, 0.7398, 0.5389], ["O", 0.6573, 0.7765, 0.8203], ["Al", 0.2328, 0.9679, 0.1285], ["Al", 0.4121, 0.3912, 0.9739], ["Al", 0.2898, 0.4941, 0.7467], ["O", 0.1561, 0.6539, 0.8689], ["O", 0.4528, 0.8672, 0.4262], ["Al", 0.8156, 0.8159, 0.5583], ["O", 0.6337, 0.9756, 0.281], ["Al", 0.6562, 0.8599, 0.1732], ["O", 0.1199, 0.4403, 0.4755], ["Al", 0.4186, 0.3996, 0.3042], ["O", 0.2598, 0.8474, 0.034], ["O", 0.5509, 0.4901, 0.2873], ["Al", 0.7317, 0.1086, 0.2781], ["Nd", 0.0751, 0.8667, 0.6536], ["O", 0.837, 0.6841, 0.938], ["O", 0.5612, 0.5241, 0.6008], ["O", 0.1043, 0.0217, 0.1903], ["O", 0.4462, 0.2319, 0.9776], ["O", 0.0333, 0.2179, 0.4098], ["Al", 0.0768, 0.7757, 0.3916], ["O", 0.7265, 0.5264, 0.7793], ["O", 0.9693, 0.2869, 0.0558], ["O", 0.9088, 0.596, 0.1546], ["O", 0.3619, 0.3688, 0.6771], ["O", 0.2896, 0.099, 0.073], ["Al", 0.3714, 0.0172, 0.7149], ["Al", 0.3244, 0.5741, 0.1592], ["Al", 0.4932, 0.3873, 0.5906], ["O", 0.5539, 0.9047, 0.0666], ["Nd", 0.4703, 0.1296, 0.1669], ["O", 0.3497, 0.2842, 0.2313], ["O", 0.8815, 0.0457, 0.291], ["O", 0.1087, 0.9099, 0.8531], ["O", 0.3431, 0.5146, 0.8938], ["Al", 0.7826, 0.6491, 0.0798], ["O", 0.8128, 0.3855, 0.1731], ["Al", 0.6879, 0.447, 0.908], ["Al", 0.9595, 0.4415, 0.1203], ["Nd", 0.1429, 0.2306, 0.1751], ["O", 0.7033, 0.8814, 0.4932], ["O", 0.6933, 0.0109, 0.9105], ["O", 0.7797, 0.1835, 0.4317], ["O", 0.5683, 0.086, 0.4866], ["O", 0.8541, 0.8754, 0.7052], ["Al", 0.3363, 0.9369, 0.3534], ["Al", 0.8614, 0.0328, 0.6935], ["O", 0.9469, 0.0953, 0.8016], ["Al", 0.7941, 0.0065, 0.0212], ["O", 0.1577, 0.4375, 0.7945], ["Al", 0.9254, 0.1113, 0.428], ["O", 0.9438, 0.0288, 0.5573], ["O", 0.0135, 0.4957, 0.9696], ["O", 0.5011, 0.9965, 0.791], ["O", 0.543, 0.4122, 0.8767], ["Al", 0.7111, 0.5376, 0.6215], ["O", 0.4317, 0.6884, 0.1543], ["O", 0.1417, 0.2316, 0.6429], ["O", 0.5974, 0.2808, 0.6262], ["Al", 0.5869, 0.9406, 0.4301], ["Al", 0.8169, 0.2691, 0.0683], ["O", 0.7353, 0.1119, 0.6801], ["O", 0.95, 0.7842, 0.4893], ["Al", 0.0409, 0.0397, 0.9071], ["O", 0.6174, 0.22, 0.2786], ["O", 0.7589, 0.3099, 0.9302], ["O", 0.7731, 0.6812, 0.6265], ["O", 0.9476, 0.0098, 0.0285], ["Al", 0.8022, 0.7269, 0.784], ["Al", 0.438, 0.1669, 0.461], ["Nd", 0.9774, 0.5648, 0.5814], ["Al", 0.0423, 0.684, 0.1684], ["Al", 0.5767, 0.8944, 0.8882], ["Al", 0.062, 0.3056, 0.536], ["O", 0.7986, 0.8882, 0.1236], ["O", 0.3033, 0.5126, 0.3055], ["O", 0.0348, 0.752, 0.0265], ["Nd", 0.5983, 0.1839, 0.8276], ["Al", 0.2838, 0.2317, 0.6783], ["O", 0.2508, 0.3458, 0.9991], ["O", 0.9594, 0.6777, 0.7566], ["Al", 0.9916, 0.6456, 0.9084], ["O", 0.0958, 0.6377, 0.3144], ["O", 0.4491, 0.3289, 0.4486], ["O", 0.2889, 0.8985, 0.6616], ["O", 0.3703, 0.1298, 0.5959], ["O", 0.0699, 0.4167, 0.2261], ["Al", 0.9594, 0.9513, 0.1831], ["Nd", 0.7149, 0.391, 0.3471], ["O", 0.6658, 0.7031, 0.18], ["O", 0.01, 0.8194, 0.2503], ["O", 0.7548, 0.1329, 0.1138], ["Al", 0.1591, 0.7915, 0.9384], ["O", 0.3619, 0.9213, 0.2004], ["O", 0.4526, 0.7874, 0.9177], ["Al", 0.1821, 0.5075, 0.9479], ["Nd", 0.5132, 0.6249, 0.8117], ["O", 0.6697, 0.5413, 0.0359], ["O", 0.3583, 0.6137, 0.6826], ["O", 0.4377, 0.4774, 0.1025], ["O", 0.7957, 0.4834, 0.5033], ["O", 0.1288, 0.1616, 0.932]]}, "run_times": ["r²SCAN and HSE06 on the channel's crystal in our DFT code (4 atoms): 11 s on 16 vCPUs (Intel Xeon).", "melt and quench of the insulator on the channel with PET-MAD, 10 runs (302 atoms): 724 to 2,618 s each on 16 vCPUs (AMD EPYC, Intel Xeon).", "r²SCAN relaxation of the stack in our DFT code, 10 runs (392 atoms): 469 to 1,526 s each on 16 vCPUs (AMD EPYC, Intel Xeon).", "melt, quench and vibrations of the glass with PET-MAD, on its energy's gradient, 6 runs (115 atoms): 3,627 to 3,780 s each on 4 vCPUs (AMD EPYC).", "r²SCAN relaxation of the glass in our DFT code, 6 runs (115 atoms): 89 to 259 s each on 16 vCPUs (AMD EPYC, Intel Xeon).", "levels of the glass in our DFT code, once with HSE06 and twice with dielectric-dependent PBE0, 6 runs (115 atoms): 187 to 469 s each on 16 vCPUs (AMD EPYC, Intel Xeon)."]}